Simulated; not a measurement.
{"material": "amorphous Ge₃₄Sb₃₀Te₃₆", "family": "selector and phase-change alloys", "design": {"base": "Ge", "second": "Te", "second_percent": 36, "third": "Sb", "third_percent": 30, "fourth": null, "fourth_percent": 0}, "nominal_atomic_percent": {"Ge": 34.0, "Sb": 30.0, "Te": 36.0}, "method": "One cell of this glass, which learned potentials quenched from the melt and DFT then relaxed. One cell's values scatter about the glass's. The melts were cooled under a load, which was chosen to bring six trial glasses near their measured densities. So fast a quench leaves more disorder than a real glass has, and the composition may really crystallise or unmix. VASP then calculated the cells in r²SCAN+rVV10 at one k-point, without spin. A cell counts as relaxed if no force is over 0.15 eV/Å. A learned potential proposes how the ions follow a strain or a field, and directions in which it slides are pinned. That can leave one cell's modulus a fifth too high. The moduli are Voigt's averages, an upper bound. Neighbours are counted within 0.4 Å of the sum of their covalent radii but not across four-membered rings, and their means are over the atoms. The mean bond length averages each kind of bond's median. The formation energy is from the elements' crystals and molecules, whose runs had their own cutoff and k-meshes, with no correction. The electrons' responses are plain r²SCAN's. The spectrum is of independent electrons on a finer mesh, with the empty bands raised by HSE06's shift. Tauc's line is fitted where α is 100,000 to 400,000 per cm. The index is at 1550 nm, from that spectrum alone. The index leaves out the defects' absorption, below the Tauc gap or under 0.25 eV in r²SCAN. A nearly gapless cell's index can be a fifth from the others'.", "check_against_measurements": {"summary": "Against measurements on chalcogenide films and glasses, this method's mean error, and its root-mean-square error in a change, were: density 3% low and 4% (32 cases, and 1 with no value); Young's modulus 14% low and 20% (32 cases); index 7% high and 11% (18 cases); dielectric constant κ 4% high and 24% (8 cases, and 2 with no value); Tauc gap 22% low and 29% (27 cases). Over amorphous materials of all sorts, they were 1% high and 2% for 50 bond lengths, and 1% high and 13% for 53 coordination numbers. Between like materials the Tauc gap did no better than predicting no change. There were too few cases to judge dielectric constant κ. No formation energy or thermal conductivity was compared.", "properties": {"density": {"bar": "met", "least_change_taken_as_resolved": "10%"}, "Young's modulus": {"bar": "missed, with an error in a change of 20%, against a bar of 13% and 44% for predicting no change", "least_change_taken_as_resolved": "22%"}, "refractive index": {"bar": "missed, with an error in a change of 11%, against a bar of 3.5% and 22% for predicting no change", "least_change_taken_as_resolved": "13%"}, "mean bond length": {"bar": "missed, with an error in a change of 2.7% among films, against a bar of 2% and 22% for predicting no change", "least_change_taken_as_resolved": "4%"}, "mean coordination number": {"bar": "missed, with an error in a change of 13% (15% among films), against a bar of 10% and 69% for predicting no change", "least_change_taken_as_resolved": "17%"}}, "failed": {"Tauc gap, between like materials": "an error in a change of 29%, against a bar of 9% and 24% for predicting no change"}}, "atoms_in_the_cell": {"Ge": 34, "Sb": 30, "Te": 36}, "density_g_per_cm3": 5.735, "youngs_modulus_gpa": 33.535, "mean_coordination": 3.16, "mean_bond_length_angstrom": 2.742, "formation_energy_ev_per_atom": 0.097, "bulk_modulus_gpa": 23.126, "shear_modulus_gpa": 13.325, "failures": [], "structure_from_the_learned_potential": {"cubic_cell_side_angstrom": 14.583, "positions_angstrom": {"Ge": [[8.151, 4.471, 8.803], [3.552, 2.094, 6.771], [9.849, 3.441, 4.469], [10.064, 2.889, 8.237], [3.849, 12.782, 11.395], [5.552, 11.735, 0.42], [7.458, 10.047, 9.475], [13.052, 7.983, 2.222], [9.847, 3.847, 12.21], [3.945, 10.437, 1.876], [1.584, 4.436, 2.841], [2.969, 11.425, 3.933], [11.827, 12.349, 6.609], [14.502, 9.936, 2.378], [4.352, 9.955, 8.539], [9.417, 9.795, 11.124], [3.471, 5.422, 1.482], [12.84, 6.726, 4.349], [1.849, 9.395, 0.9], [13.238, 6.264, 12.963], [4.618, 6.651, 3.324], [0.968, 5.104, 6.777], [0.636, 10.856, 4.562], [9.524, 13.097, 13.33], [9.588, 7.201, 14.389], [10.822, 6.057, 12.603], [3.613, 12.999, 5.689], [7.649, 4.028, 11.155], [2.536, 7.175, 14.399], [14.477, 9.551, 6.594], [14.445, 4.845, 4.564], [12.334, 8.115, 6.384], [2.79, 6.759, 6.615], [7.091, 1.674, 11.265]], "Sb": [[6.209, 13.589, 2.458], [11.847, 4.374, 1.27], [5.426, 7.08, 7.265], [8.677, 10.091, 5.455], [1.728, 0.318, 5.179], [13.352, 2.551, 5.386], [10.44, 8.563, 1.969], [14.186, 6.025, 0.849], [1.788, 6.916, 11.705], [8.094, 1.744, 5.903], [8.982, 14.318, 2.214], [11.819, 0.018, 10.908], [6.034, 7.64, 11.485], [0.144, 13.914, 8.317], [4.694, 3.124, 0.639], [8.312, 7.151, 8.767], [11.573, 4.504, 6.656], [6.279, 13.688, 8.786], [10.505, 5.919, 3.278], [11.699, 2.049, 3.079], [6.157, 3.797, 7.14], [9.373, 7.332, 6.136], [5.957, 5.169, 12.878], [9.641, 2.451, 14.477], [2.47, 13.801, 2.608], [6.743, 5.823, 5.074], [4.538, 8.939, 13.562], [0.686, 10.835, 13.517], [0.984, 13.476, 0.134], [4.557, 1.318, 2.98]], "Te": [[10.798, 7.586, 10.385], [6.543, 12.174, 11.203], [0.152, 4.618, 11.632], [9.053, 11.551, 7.853], [9.467, 11.767, 1.096], [0.714, 2.26, 1.602], [8.131, 9.114, 13.323], [7.508, 2.718, 3.276], [2.237, 2.697, 13.938], [4.001, 13.671, 13.935], [13.607, 11.209, 8.48], [8.757, 0.429, 9.684], [6.197, 13.387, 5.31], [11.63, 3.013, 10.483], [13.523, 6.036, 8.189], [3.348, 12.483, 8.256], [11.272, 11.494, 11.884], [13.263, 11.851, 1.105], [0.108, 14.402, 11.107], [4.039, 5.595, 10.45], [1.544, 3.024, 8.24], [3.476, 3.885, 4.736], [7.218, 0.939, 13.787], [7.891, 5.351, 0.562], [4.797, 1.174, 10.122], [2.87, 10.216, 11.606], [2.331, 7.744, 4.236], [5.874, 8.655, 2.156], [13.59, 8.624, 12.009], [11.578, 0.315, 13.911], [9.945, 14.059, 4.826], [12.123, 0.356, 7.879], [1.841, 8.637, 8.223], [13.906, 13.141, 4.793], [11.469, 10.241, 4.63], [5.405, 9.681, 6.095]]}}, "structure_relaxed_by_dft": {"cubic_cell_side_angstrom": 14.586, "positions_angstrom": {"Ge": [[8.208, 4.484, 8.806], [4.119, 2.013, 7.265], [9.988, 3.394, 4.451], [10.054, 2.801, 8.222], [3.799, 12.856, 11.448], [5.393, 11.683, 0.262], [7.303, 9.997, 9.606], [13.106, 8.037, 2.197], [9.776, 3.891, 12.167], [3.9, 10.528, 1.937], [1.65, 4.295, 2.705], [3.008, 11.633, 4.023], [11.757, 12.453, 6.615], [14.541, 9.987, 2.476], [4.432, 10.036, 8.639], [9.305, 9.802, 11.265], [3.5, 5.449, 1.445], [12.97, 6.738, 4.31], [1.844, 9.438, 0.983], [13.223, 6.201, 12.966], [4.512, 6.674, 3.317], [1.05, 5.084, 6.776], [0.673, 10.925, 4.675], [9.395, 13.21, 13.124], [9.54, 7.188, 14.432], [10.772, 6.091, 12.619], [3.424, 13.327, 5.822], [7.54, 4.012, 11.132], [2.456, 7.219, 14.487], [0.0, 9.553, 6.723], [14.571, 4.824, 4.502], [12.448, 8.094, 6.359], [2.837, 6.836, 6.674], [7.014, 1.626, 11.196]], "Sb": [[6.975, 12.324, 2.398], [11.857, 4.43, 1.272], [5.501, 7.322, 7.175], [8.745, 10.092, 5.492], [1.279, 0.524, 5.146], [13.341, 2.669, 5.399], [10.486, 8.559, 1.957], [14.244, 6.062, 0.846], [1.834, 6.827, 11.782], [8.154, 1.801, 5.875], [8.847, 14.519, 2.296], [11.814, 0.047, 10.861], [5.89, 7.53, 11.26], [0.139, 13.83, 8.312], [4.871, 3.237, 0.635], [8.268, 7.16, 8.686], [11.43, 4.572, 6.682], [6.334, 13.407, 8.67], [10.558, 5.979, 3.344], [11.893, 2.105, 2.984], [6.268, 3.84, 7.043], [9.63, 7.317, 6.223], [5.947, 5.196, 12.916], [9.635, 2.476, 14.433], [2.334, 13.922, 2.675], [6.573, 5.878, 4.944], [4.56, 8.873, 13.477], [0.642, 10.833, 13.591], [1.0, 13.477, 0.14], [4.722, 1.137, 2.776]], "Te": [[10.689, 7.615, 10.443], [6.424, 12.023, 11.414], [0.184, 4.495, 11.692], [9.018, 11.491, 7.974], [9.483, 11.968, 1.046], [0.737, 2.358, 1.122], [8.046, 9.122, 13.476], [7.476, 2.829, 3.284], [2.538, 2.881, 13.648], [4.088, 13.854, 13.951], [13.497, 11.19, 8.528], [8.637, 0.286, 9.639], [5.907, 14.242, 5.681], [11.613, 3.036, 10.462], [13.557, 5.885, 8.205], [3.096, 12.448, 8.28], [11.23, 11.425, 12.02], [13.273, 11.945, 1.215], [0.086, 14.485, 11.075], [4.139, 5.462, 10.2], [1.768, 3.058, 8.238], [3.403, 2.994, 4.451], [7.204, 1.004, 13.772], [7.805, 5.355, 0.628], [4.719, 0.994, 9.996], [2.801, 10.265, 11.674], [2.274, 7.743, 4.269], [5.813, 8.702, 2.25], [13.856, 8.427, 11.814], [11.515, 0.313, 13.854], [9.577, 13.713, 4.879], [12.13, 0.433, 7.828], [1.954, 8.631, 8.381], [13.758, 13.148, 4.739], [11.504, 10.218, 4.708], [5.401, 9.93, 6.089]]}}, "run_times": ["melt and quench on a learned NEP in LAMMPS, and an anneal on PET-MAD-S 1.6, 6 runs (100 atoms): 895 to 1,491 s each on 4 vCPUs (AMD EPYC).", "r²SCAN+rVV10 relaxation in VASP, 6 runs (100 atoms): 461 to 1,887 s each on 16 vCPUs (AMD EPYC, Intel Xeon).", "r²SCAN response to a field in VASP, 2 runs (100 atoms): 1,739 to 1,795 s each on 16 vCPUs (AMD EPYC, Intel Xeon).", "r²SCAN+rVV10 force constants in VASP, 2 runs (100 atoms): 313 to 466 s each on 16 vCPUs (AMD EPYC).", "r²SCAN+rVV10 elastic constants in VASP, 6 runs (100 atoms): 513 to 1,128 s each on 16 vCPUs (AMD EPYC, Intel Xeon).", "HSE06 levels in VASP, 4 runs (100 atoms): 131 to 188 s each on 16 vCPUs (AMD EPYC).", "r²SCAN optical spectrum in VASP, 4 runs (100 atoms): 454 to 783 s each on 16 vCPUs (AMD EPYC, Intel Xeon).", "r²SCAN response to a field in VASP, with no result, 2 runs: 91 to 4,175 s each on 16 vCPUs (AMD EPYC).", "r²SCAN response to a field in VASP, with no result as it stopped with an error: 5,153 s on 16 vCPUs (Intel Xeon)."]}